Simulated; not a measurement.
{"property": "capture of carriers at a defect's level", "host": "bixbyite Y₂O₃", "formula": "Y2O3", "space_group": "Ia-3", "defect": "Ni on a site of Y", "symbol": "Ni_Y", "level": "(-2/-3)", "lies_on": "site 2 of Y's 2 kinds (6 O at a mean 2.28 Å in the crystal)", "method": "Every value is calculated by DFT, and not measured, in our plane-wave PAW DFT code. Each is under its method's name: the screened hybrid HSE06; DD-r²SCAN, which is r²SCAN with a share of 1/ε∞ = 0.267 of unscreened exact exchange; the middle-range hybrid HISS; or plain r²SCAN, whose gap is too narrow. The cell has 160 sites, on r²SCAN's lattice, with one mean-value k-point and smooth cutoffs centred on 510 eV (HSE06 and HISS) and 540 eV (DD-r²SCAN and r²SCAN). Each charge's start came from a search of many sites, shapes and spins in r²SCAN and HSE06. HSE06 relaxed those starts. To find two states that a downhill path joins, one charge's structure is then given the other charge and relaxed. Each method relaxed both states at those spins, and followed each along the line through the minima, with closed shells kept unpolarised. Lower electronic states were searched for at both minima's structures, and not at the other points. The points take a looser SCF tolerance than the default, which moved a test's energy by under 0.2 meV. Where the carrier leaves its orbital on the defect, the difference of the two curves is extended as a straight line. Levels have Kumagai and Oba's correction (Phys. Rev. B 89, 195205), and count from that method's own band edges. The ions beyond the cell are added, as a second vibration that a point charge displaces, to the relaxation energies, Huang–Rhys factors, light, barriers and cross-sections. Cross-sections follow Alkauskas, Yan and Van de Walle (Phys. Rev. B 90, 075202), on each method's anharmonic curves. All take HSE06's electron–phonon coupling with the bands within 26 meV of the edge, uncorrected for the cell's charge, and a point charge's Sommerfeld factor at HSE06's harmonic mean mass. That analysis is by our own code. There is no spin–orbit coupling, dispersion term, vibrational entropy or narrowing of the gap by vibrations.", "lab_check": {"result": "This kind missed most of the marks that were set before it was compared with measurements. Only its levels passed. The figures are HSE06's, mostly for Si, Ge and GaN, and no gate oxide or silicon nitride was checked.", "levels": "Passed in HSE06 and DD-r²SCAN, and missed in the other two. 55 of 57 were found, and missed by 0.13 eV on average (10% of the gap), and by up to 0.67. DD-r²SCAN's missed by 0.13, HISS's by 0.18 and r²SCAN's by 0.28. Differences within a host missed by 0.14 eV, which is 90% of their mean size, though those over 0.2 eV had the right sign in 93% of pairs. The only three in oxides (Ga₂O₃ and ZnO) were all about 0.4 eV too shallow (34 to 71% of their depth). HSE06's gaps of GaN and AlN are 8% too narrow, and the other hybrids' 5 to 16% too wide. Oxides' gaps may be further off.", "relaxation_energies": "Missed. 20 were too large by 0.17 eV on average (53% of the measured mean), as an offset and not a factor, and the other hybrids' were larger still. In GaN about 0.07 eV of that comes from how the measured ones are defined. Changes within a host were good to 28%, and those over 0.1 eV had the right sign in 96% of pairs. Ten phonon energies were 37% too low, largely as they leave out the ions beyond the cell.", "light": "Missed. All 16 energies were too low, by 0.45 eV on average (17%; DD-r²SCAN's missed by 12% and HISS's by 11%) and by up to 1.3 in ZnO, though changes over 0.2 eV within a host all had the right sign. Ten widths in GaN were within 11% on average, but their order was unreliable.", "cross_sections": "Missed badly. 30 of 44 got a value. The 16 that release under three times their relaxation energy were off by a median factor of 10, and by up to 10⁵. The other 14 were off by a median factor of about 6,000, and by up to 10¹⁰ or more, nearly all too low, as were all 7 at attractive centres.", "barriers": "Missed. The cross-sections' own had a value for only 11, which missed by 0.02 eV on average, or as much as their size. Of the 16 classical barriers on the curves, 8 were under 0.1 eV, and the rest were 0.12 to 2.3 eV. So a high barrier or a small cross-section here doesn't show that the real capture is slow."}, "known_error": "A random sample, of 69 levels of 25 defects, was repeated in HSE06 in a cell about twice as large, at one k-point. In gaps over 2 eV the levels moved by 0.3% of the gap on average, the relaxation energies by 1.5% of their mean and the barriers by 5% of theirs. In narrower gaps those were 1.3%, 7% and 27%, the last mostly in a few cases. Cross-sections typically moved under twofold, but at worst by over 10⁵ (in Ge). By the later, fuller set of those repeats, about one in nine distances between the minima, and one in seven Huang–Rhys factors, moved by 10% or more. Searching 26 crossings in all coordinates changed their barriers by about 20% of their mean, and lowered 5 by over 0.1 eV. In a small cell, VASP's HSE06 repeated 172 sums of the two relaxation energies to 0.3% of their mean in the wider gaps, and to 0.5% in the narrower. In one more it ended in another electronic state, and was 55% higher. A barrier that rests on an extended curve is rough. Searching 47 defects again, with three times the random moves, found a state that was over 0.1 eV lower at 5 of their 154 stable charges (3%), all in oxides.", "definitions": "Q is the mass-weighted distance along the straight line from the higher charge's minimum (x = 0) to the lower's (x = 1). A charge's relaxation energy is its energy at the other's structure above its own minimum. Its phonon energy is from the cell's curvature along Q about that minimum, and its Huang–Rhys factor counts the phonons in its relaxation. A barrier on the curves is the least classical energy at which the two states meet, with the carrier at its band's edge. Tunnelling or a crossing off the line can make a real activation energy far lower, and a repulsive centre's field adds to it. Marcus's is (released − λ)²/4λ, for the mean relaxation energy λ, where the two are within twofold. A capture is inverted if it releases more than the final charge's relaxation energy. Light's energies are vertical ones, between the level and that band's edge. They're given where they lie in the gap and both charges keep the carrier on the defect, and don't show that it glows. A width is at half height, for a Gaussian. It takes one vibration along the line for all those in the cell, and so is narrower than they would give wherever soft and stiff ones both take part. A cross-section is for direct capture by many phonons alone, into one final structure, and is the coefficient over √(3kT/m), with the density-of-states mass. It leaves out capture through excited or hydrogen-like states, other vibrations, Auger capture and light, so a real one can be far larger. The carrier is taken to be in its band, though many oxides trap holes by themselves. A host's atom between the sites, with an empty site beside it, has sometimes just swung aside by about 1 Å, with its bonds whole. A small v is a vacancy.", "notes_with_values_in_HSE06_unless_they_name_another_method": ["In this host HSE06 traps a hole with no defect, about 0.13 eV from its band's edge. So a defect binds one only by as much as its level is deeper than that.", "Some of these results are doubtful; see the notes after them."], "band_gap_eV": {"HSE06": 5.66, "DD-r²SCAN": 6.82, "HISS": 6.42, "r²SCAN": 4.67}, "level_above_valence_band_eV": {"HSE06": 5.21, "DD-r²SCAN": 6.27, "HISS": 6.13, "r²SCAN": 4.05}, "distance_between_the_minima_u½Å": {"HSE06": 3.81, "DD-r²SCAN": 3.88, "HISS": 4.09, "r²SCAN": 3.65}, "longest_move_of_an_atom_Å": {"HSE06": 0.44, "DD-r²SCAN": 0.45, "HISS": 0.48, "r²SCAN": 0.42}, "part_of_each_relaxation_energy_from_ions_beyond_the_cell_eV": 0.29, "states": [{"charge": -2, "net_spin_μB": 1, "structure_in_HSE06": "One Ni lies between the sites, with 2 O at 1.80 Å. A 6-fold site of Y is empty, 1.16 Å from the Ni.", "relaxation_energy_eV": {"HSE06": 1.15, "DD-r²SCAN": 1.19, "HISS": 1.23, "r²SCAN": 1.1}, "phonon_energy_meV": {"HSE06": 20, "DD-r²SCAN": 20, "HISS": 20, "r²SCAN": 21}, "Huang_Rhys_factor": {"HSE06": 46.0, "DD-r²SCAN": 48.0, "HISS": 52.0, "r²SCAN": 43.0}}, {"charge": -3, "net_spin_μB": 0, "structure_in_HSE06": "One Ni lies between the sites, with 2 O at 1.79 Å and 4 Y at 2.94 to 2.99 Å. A 6-fold site of Y is empty, 1.60 Å from the Ni.", "relaxation_energy_eV": {"HSE06": 1.31, "DD-r²SCAN": 1.39, "HISS": 1.43, "r²SCAN": 1.21}, "phonon_energy_meV": {"HSE06": 27, "DD-r²SCAN": 28, "HISS": 27, "r²SCAN": 28}, "Huang_Rhys_factor": {"HSE06": 41.0, "DD-r²SCAN": 44.0, "HISS": 46.0, "r²SCAN": 37.0}}], "electron_capture": {"reaction": "Ni_Y(-2) + e⁻ → Ni_Y(-3)", "centre": "repulsive", "energy_released_eV": {"HSE06": 0.45, "DD-r²SCAN": 0.55, "HISS": 0.29, "r²SCAN": 0.62}, "barrier_on_the_curves_eV": {"r²SCAN": 0.07}, "Marcus's_barrier_eV": {"HSE06": 0.12, "DD-r²SCAN": 0.11, "HISS": 0.2, "r²SCAN": 0.06}, "absorbed_light_that_frees_the_carrier_eV": {"HSE06": 1.6, "DD-r²SCAN": 1.74, "HISS": 1.52, "r²SCAN": 1.72}, "doubts_on_the_cross_section": "The coupling along the line is very weak, as it is where symmetry forbids it, so other vibrations, or a band just past the edge, may carry the capture.", "direct_multiphonon_cross_section_at_300_K_cm²": {"HSE06": "under 1e-24", "DD-r²SCAN": "under 1e-24", "HISS": "under 1e-24", "r²SCAN": "under 1e-24"}, "in_HSE06": {"coupling_eV_per_u½Å": 0.0, "coupling_taken_at": "Ni_Y(-3)", "Sommerfeld_factor_at_300_K": 0.00042}}, "hole_capture": {"reaction": "Ni_Y(-3) + h⁺ → Ni_Y(-2)", "centre": "attractive", "energy_released_eV": {"HSE06": 5.21, "DD-r²SCAN": 6.27, "HISS": 6.13, "r²SCAN": 4.05}, "barrier_rests_on_an_extended_curve_in": "r²SCAN", "barrier_on_the_curves_eV": {"HSE06": "over 2.5", "DD-r²SCAN": "over 2.5", "HISS": "over 2.5", "r²SCAN": "over 2.5"}, "Marcus's_barrier_eV": {"HSE06": "over 2.5", "DD-r²SCAN": "over 2.5", "HISS": "over 2.5", "r²SCAN": 1.82}, "emitted_light_eV": {"HSE06": 4.06, "DD-r²SCAN": 5.08, "HISS": 4.9, "r²SCAN": 2.95}, "its_width_at_0_K_eV": {"HSE06": 0.47, "DD-r²SCAN": 0.48, "HISS": 0.48, "r²SCAN": 0.47}, "doubts_on_the_cross_section": "In HSE06 the capture releases over three times its relaxation energy, where one vibration gives far too little, and other routes usually take over. An attractive centre often captures much faster through its hydrogen-like states.", "direct_multiphonon_cross_section_at_300_K_cm²": {"HSE06": "under 1e-24", "DD-r²SCAN": "under 1e-24", "HISS": "under 1e-24", "r²SCAN": "under 1e-24"}, "in_HSE06": {"coupling_eV_per_u½Å": 0.018, "coupling_taken_at": "Ni_Y(-3)", "Sommerfeld_factor_at_300_K": 60.0}}, "agreement_between_methods": {"the_level_lies": {"in the gap's upper half": "HSE06, DD-r²SCAN, HISS and r²SCAN"}, "the_lower_barrier_on_the_curves_is": {"the electron's": "HSE06, DD-r²SCAN, HISS and r²SCAN"}, "the_electron's_capture_is": {"not inverted": "HSE06, DD-r²SCAN, HISS and r²SCAN"}, "the_hole's_capture_is": {"inverted": "HSE06, DD-r²SCAN, HISS and r²SCAN"}, "range_of_λ_among_the_hybrids_as_percent_of_its_mean": 8}, "atoms_in_HSE06": {"orbital_that_takes_the_carrier": "By Löwdin's projections at x = 0.5 and one k-point, which can make like atoms differ, it has 91% on Ni1 (mostly d), and 0% on the half of the atoms that is furthest from the defect.", "bonds_and_near_distances_that_change_most_Å_from_-2_to_-3": ["Y2–Ni1 3.245 → 2.942", "Y1–Ni1 3.244 → 2.942", "Y4–Ni1 3.270 → 2.995", "Y3–Ni1 3.269 → 2.994", "O1–Y6 2.248 → 2.175", "Y5–O2 2.248 → 2.175"], "columns": "atom | place at x = 0, in Å from the defect's middle | move to x = 1, in Å | moments at x = 0 and 1, in μB | Bader charges likewise", "nearest_atoms": ["Ni1 | 0.58 0.00 0.00 | 0.44 0.00 0.00 | 0.97 0.00 | 0.62 0.04", "O1 | 1.09 -1.16 1.28 | -0.03 -0.05 0.04 | 0.03 0.00 | -1.41 -1.39", "O2 | 1.09 1.16 -1.28 | -0.03 0.05 -0.04 | 0.03 0.00 | -1.41 -1.39", "O3 | -1.57 -1.53 -1.84 | -0.05 -0.03 -0.04 | 0.00 0.00 | -1.46 -1.45", "O4 | -1.57 1.53 1.84 | -0.05 0.03 0.04 | 0.00 0.00 | -1.46 -1.45", "O5 | -1.98 1.70 -1.44 | -0.05 0.03 -0.03 | 0.00 0.00 | -1.47 -1.47", "O6 | -1.98 -1.70 1.44 | -0.05 -0.03 0.03 | 0.00 0.00 | -1.47 -1.47", "Y1 | 2.42 -0.01 -2.67 | -0.03 -0.03 0.07 | -0.01 0.00 | 2.23 2.20", "Y2 | 2.42 0.01 2.67 | -0.03 0.03 -0.07 | -0.01 0.00 | 2.23 2.20", "Y3 | 2.42 -2.68 0.34 | -0.01 0.04 -0.02 | -0.01 0.00 | 2.22 2.20", "Y4 | 2.42 2.68 -0.34 | -0.02 -0.04 0.02 | -0.01 0.00 | 2.22 2.20", "O7 | 3.48 -1.50 -1.27 | 0.08 -0.07 -0.02 | 0.00 0.00 | -1.50 -1.50", "O8 | 3.48 1.50 1.27 | 0.08 0.07 0.02 | 0.00 0.00 | -1.50 -1.50", "Y5 | -0.28 2.31 -2.64 | 0.00 -0.01 0.01 | 0.00 0.00 | 2.23 2.23", "Y6 | -0.28 -2.31 2.64 | 0.00 0.01 -0.01 | 0.00 0.00 | 2.23 2.23"]}, "curves_in_HSE06": {"columns": "x | Q in u½Å | the cell's energy in eV above its own minimum, of Ni_Y(-2) | of Ni_Y(-3). Brackets mark a point that the curve leaves out, as one charge's electrons are changing their state there or before it, and a dash one that wasn't obtained.", "points": ["-2.02 | -7.72 | 2.610 | –", "-1.49 | -5.68 | 1.409 | (4.059)", "-0.95 | -3.62 | 0.583 | (3.014)", "-0.43 | -1.63 | 0.124 | 1.866", "0.00 | 0.00 | 0.000 | 1.019", "0.25 | 0.95 | 0.047 | 0.610", "0.50 | 1.91 | 0.197 | 0.288", "0.75 | 2.86 | 0.463 | 0.076", "1.00 | 3.81 | 0.861 | 0.000", "1.34 | 5.12 | 1.646 | 0.162", "1.65 | 6.30 | 2.608 | 0.613", "1.97 | 7.53 | 3.845 | 1.399", "2.32 | 8.85 | 5.404 | 2.575"]}, "host_crystal": {"primitive_cell_Å": ["5.3045 5.3045 5.3045", "5.3045 -5.3045 -5.3045", "-5.3045 5.3045 -5.3045"], "supercell_matrix": [[-1, 1, 0], [0, -1, 1], [1, 2, 1]], "nearest_image_Å": 15, "means_over_directions_in_r²SCAN": {"optical_permittivity": 3.75, "static_permittivity": 12.8, "mean_longitudinal_optical_phonon_meV": 74}, "masses_of_one_band_and_valley_in_HSE06": {"electron": {"density_of_states": 0.52, "harmonic_mean": 0.52}, "hole": {"density_of_states": 2.9, "harmonic_mean": 2.5}}}, "notes_on_the_results": {"notes_with_values_in_HSE06_unless_they_name_another_method": ["This Ni_Y(-2) lies 0.12 eV above the lowest that was found at that charge, and so is metastable. The level between the two charges' lowest states is at 5.33 eV from the valence band's edge.", "In Ni_Y(-2), Ni has left its site.", "In Ni_Y(-3), Ni has left its site.", "At the other charge's structure Ni_Y(-3) has a lower electronic state than the one whose values are given: by 0.07 eV in DD-r²SCAN (net spin 2 μB) and 0.06 eV in HISS (net spin 0 μB)."]}, "run_times": ["HSE06 relaxation and search for lower electronic states in our DFT code, 4 runs (160 atoms): 42 to 72 s each on one H100.", "HSE06 in our DFT code: both charges' relaxations, the points of both curves, and the searches for lower electronic states (160 atoms): 299 s on one H100.", "HSE06 relaxation of the perfect supercell, and band edges in the primitive cell, in our DFT code (160 atoms): 20 s on one H200.", "HSE06 electron–phonon couplings with the band edges in our DFT code (160 atoms): 141 s on one H100.", "DD-r²SCAN in our DFT code: both charges' relaxations, the points of both curves, and the searches for lower electronic states (160 atoms): 425 s on one H100.", "DD-r²SCAN relaxation of the perfect supercell, and band edges in the primitive cell, in our DFT code (160 atoms): 20 s on one H200.", "HISS in our DFT code: both charges' relaxations, the points of both curves, and the searches for lower electronic states (160 atoms): 369 s on one H100.", "HISS relaxation of the perfect supercell, and band edges in the primitive cell, in our DFT code (160 atoms): 37 s on one H200.", "r²SCAN in our DFT code: both charges' relaxations, the points of both curves, and the searches for lower electronic states (160 atoms): 1,540 s on 32 vCPUs (Intel Xeon 6975P-C).", "r²SCAN relaxation of the perfect supercell, and band edges in the primitive cell, in our DFT code (160 atoms): 18 s on 32 vCPUs (AMD EPYC)."]}